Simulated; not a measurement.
{"formula": "Sc4W2Ga3C3", "space_group": "C2/c", "property": "relaxed structure and formation energy", "method": {"name": "r²SCAN", "program": "dft", "known_error": "On alloys and other crystals with few anions or none in our tests, it missed measured formation enthalpies by 0.05 eV per atom and volumes by 1.5% on average. Its competing phases and elements may have used any of our builds. Put on one zero, their energies agreed within 0.13 meV per atom in nine of ten, but about one magnetic run in fifty ended in another state."}, "notes": ["A learned potential took the relaxation's first steps, and DFT finished it. No distortion of lower symmetry was looked for, except any that an order of spins or orbitals brings, so the crystal may be unstable against one.", "The values with spin–orbit coupling rest on a further run, with no atom moved. All the others leave it out.", "The hull is built from a list of measured and predicted phases of these elements, in the same method. Most of those were relaxed by a learned potential and then loosely by DFT, which in a few left the potential's cell as it was.", "In our tests the cohesive energies of 22 transition metals missed by 0.4 eV per atom on average, and a compound carries its elements' errors in proportion.", "The states at the Fermi level are averaged over about 0.1 eV.", "A label such as Sc1 counts that element's sites, in the structure's order.", "Our list of phases has no other structure of this formula, so none was compared."], "structure": {"cell": {"a": 9.67, "b": 5.622, "c": 13.799, "beta": 104.05}, "sites": [["Sc", "8f", 0.1159, 0.072, 0.0964], ["Sc", "8f", 0.2114, 0.0905, 0.4034], ["W", "8f", 0.0623, 0.4124, 0.9255], ["Ga", "4e", 0, 0.8535, 0.25], ["Ga", "8f", 0.1351, 0.4485, 0.2477], ["C", "4c", 0.25, 0.25, 0], ["C", "8f", 0.0796, 0.261, 0.4999]], "relaxed_in": "r²SCAN", "before_relaxation": {"source": "a calculated one from the Open Quantum Materials Database", "space_group": "C2/c", "cell": {"a": 9.672, "b": 5.625, "c": 13.941, "beta": 103.86}, "sites": [["Sc", "8f", 0.1155, 0.0725, 0.0952], ["Sc", "8f", 0.2123, 0.0892, 0.4046], ["W", "8f", 0.0624, 0.4126, 0.9252], ["Ga", "4e", 0, 0.856, 0.25], ["Ga", "8f", 0.138, 0.4426, 0.2477], ["C", "4c", 0.25, 0.25, 0], ["C", "8f", 0.0798, 0.2604, 0.5]]}}, "values": {"formation_energy_eV_per_atom": -0.629, "energy_above_hull_meV_per_atom": 0, "cohesive_energy_eV_per_atom": 5.91, "band_gap_eV": 0.0, "states_at_fermi_level_per_eV_per_atom": 0.36, "unenhanced_sommerfeld_coefficient_mJ_per_K2_per_mol_of_atoms": 0.85, "density_g_per_cm3": 7.23, "volume_Å3_per_atom": 15.16, "magnetic_order": "none", "formation_energy_with_spin_orbit_eV_per_atom": -0.621, "band_gap_with_spin_orbit_eV": 0.0, "states_at_fermi_level_with_spin_orbit_per_eV_per_atom": 0.37, "dimensions_of_bonding": 3, "is_polar": false, "nearest_neighbours_Å": {"W–C": 2.07, "Sc–C": 2.27, "Ga–Ga": 2.63}, "neighbours": {"Sc1 and Sc2": "3 C at 2.27 to 2.31 Å, 3 Ga at 2.89 to 2.95 Å, 4 W at 2.98 to 3.35 Å and 5 Sc at 3.14 to 3.36 Å", "W": "3 C (1 at 2.07 and 2 at 2.09 Å), 3 Ga (2 at 2.78 and 1 at 2.82 Å), 1 W at 2.80 Å and 8 Sc at 2.98 to 3.35 Å", "Ga1 and Ga2": "2 Ga at 2.63 Å, 2 W at 2.78 to 2.82 Å and 4 Sc at 2.89 to 2.95 Å", "C1": "2 W at 2.07 Å (180° apart) and 4 Sc (2 at 2.30 and 2 at 2.31 Å) [CW₂Sc₄ octahedron, angles 85 to 95°]", "C2": "2 W at 2.09 Å and 4 Sc (2 at 2.27 and 2 at 2.29 Å) [CW₂Sc₄ octahedron, angles 84 to 100°]"}, "lowest_mixture_of_other_formulas": [{"formula": "Sc2W2C3", "space_group": "C2/m", "share_of_atoms": 0.561, "formation_energy_eV_per_atom": -0.507, "structure_is_from": "OQMD"}, {"formula": "Sc3Ga5", "space_group": "Pnma", "share_of_atoms": 0.385, "formation_energy_eV_per_atom": -0.655, "structure_is_from": "the Materials Project"}, {"formula": "Sc3GaC", "space_group": "Pm-3m", "share_of_atoms": 0.048, "formation_energy_eV_per_atom": -0.786, "structure_is_from": "the Materials Project"}, {"formula": "W", "share_of_atoms": 0.006}], "energy_above_that_mixture_meV_per_atom": -55}, "notes_on_the_results": {"notes": ["Through its 3 C, each Sc shares edges with 2 Sc and 1 W, and corners with 5 Sc (Sc–C–Sc 88 to 180°) and 4 W. Through its 3 C, W shares edges with 2 Sc and 1 W, and corners with 8 Sc and 1 W (W–C–W 180°). That count leaves out Ga.", "The formation energy is relative to hcp Sc (ferromagnetic in r²SCAN, unlike the real metal; the moments lower that metal by about 40 meV per Sc atom), bcc W, α-Ga and graphite.", "The relaxed crystal is itself among the listed phases, one from OQMD.", "No lower state came from starting with parallel or opposed spins."]}, "run_times": {"relaxation_and_ground_state": ["The learned potential PET-MAD, first guess at the structure, which DFT may not use (24 atoms): 13 s on 4 vCPUs (AMD EPYC).", "r²SCAN single point, 13 runs: from 9 s (24 atoms, 96 k-points, light settings) to 41 s (48 atoms, 48 k-points, spin-polarised, light settings) on 16 vCPUs (AMD EPYC), summing to 4.2 min.", "r²SCAN relaxation (24 atoms, 120 k-points, 6 steps): 25 s on 16 vCPUs (AMD EPYC).", "r²SCAN single point with band energies (24 atoms, 144 k-points, bands at 164 k-points): 25 s on 16 vCPUs (AMD EPYC).", "r²SCAN single point with density of states (24 atoms, 54 k-points, 432-point k-mesh for the density of states): 26 s on 16 vCPUs (AMD EPYC).", "r²SCAN+SOC single point with density of states (24 atoms, 54 k-points, 432-point k-mesh for the density of states): 74 s on 16 vCPUs (AMD EPYC).", "Together these used 1.8 vCPU-hours."]}}